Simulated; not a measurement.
{"formula": "C14H18Ag2I4N2", "space_group": "P-1", "property": "band gap under pressure", "method": {"name": "r²SCAN+rVV10, from cells of slightly less and more volume with the shape and atoms relaxed, at 0 K", "program": "dft", "known_error": "In our tests of r²SCAN on nine mostly stiff crystals without moments, the gap's dE/d ln V was on average 1.0 eV from the measured one and its dE/dP 7 meV per GPa, though a soft crystal's error per GPa can be many times that."}, "notes": ["Its molecules, chains or layers are only weakly bound to one another, so the modulus, and any slope per GPa, is rough.", "The slopes leave out spin–orbit coupling, which can change them.", "The remaining notes are on the crystal's structure and ground state.", "r²SCAN+rVV10 puts Cu's and Ag's filled d levels too high, so such a compound's gap is typically 0.6 to 1.1 eV too narrow, and can close.", "With spin–orbit coupling a gap in r²SCAN+rVV10 is usually too narrow, so it needn't be nearer the real one than the gap without."], "caution": "Some of these results are doubtful; see the notes after them.", "structure": {"cell": {"a": 7.229, "b": 8.255, "c": 9.219, "alpha": 90.7, "beta": 92.15, "gamma": 107.62}, "sites": [["Ag", "2i", 0.2429, 0.0056, 0.0051], ["C", "2i", 0.1106, 0.3398, 0.2548], ["C", "2i", 0.1227, 0.3616, 0.4051], ["C", "2i", 0.2257, 0.4662, 0.1705], ["C", "2i", 0.2517, 0.5061, 0.4677], ["C", "2i", 0.3534, 0.6083, 0.2378], ["C", "2i", 0.4219, 0.9231, 0.4672], ["C", "2i", 0.4933, 0.2225, 0.5478], ["N", "2i", 0.3664, 0.6248, 0.3838], ["H", "2i", 0.0136, 0.2248, 0.2041], ["H", "2i", 0.0369, 0.2661, 0.4755], ["H", "2i", 0.2198, 0.4548, 0.0532], ["H", "2i", 0.2703, 0.5313, 0.5841], ["H", "2i", 0.2991, 0.8869, 0.5387], ["H", "2i", 0.3693, 0.9531, 0.3612], ["H", "2i", 0.3667, 0.1879, 0.6151], ["H", "2i", 0.4497, 0.7101, 0.1786], ["H", "2i", 0.451, 0.2578, 0.4408], ["I", "2i", 0.0525, 0.1764, 0.8066], ["I", "2i", 0.4096, 0.7737, 0.8593]], "relaxed_in": "r²SCAN+rVV10", "starting_structure": "a measured one from the Crystallography Open Database"}, "values": {"gap_slope_with_pressure_meV_per_GPa": 57.5, "gap_slope_with_log_volume_eV": -0.73, "least_direct_gap_slope_with_log_volume_eV": -0.92, "hydrostatic_bulk_modulus_GPa": 12.7}, "ground_state": {"method": "r²SCAN+rVV10", "program": "dft", "energy_above_hull_meV_per_atom": 146, "band_gap_eV": 1.76, "band_gap_with_spin_orbit_eV": 1.57, "magnetic_order": "none"}, "notes_on_the_results": {"notes": ["With 2% less and more volume (steps of 0.02 in ln V), and the shape and atoms relaxed, the pressure changes by +0.27 and −0.23 GPa, which is a bulk modulus of 12.7 GPa. Each 1% of volume changes a by 0.33%, b by 0.59% and c by 0.15%, and the angles too.", "The r²SCAN+rVV10 gap changes by +14 meV when squeezed and by −15 meV when stretched, so dE/d ln V is −0.73 eV and dE/dP is 57.5 meV per GPa.", "The least direct gap changes by +18 meV when squeezed and by −19 meV when stretched, so its dE/d ln V is −0.92 eV and its dE/dP is 72.1 meV per GPa.", "A slope of under 1 eV in the volume is within the method's error, so even its sign is unsure."]}, "run_times": {"this_property": ["r²SCAN+rVV10 relaxation in a fixed cell, 11 runs (40 atoms, 72 k-points): from 25 s (1 step) to 80 s (9 steps) on 16 vCPUs, summing to 10 min.", "r²SCAN+rVV10 single point with band energies, 3 runs (40 atoms, 24 k-points, bands at 54 k-points): 20 s each on 16 vCPUs (AMD EPYC), summing to 60 s.", "Together these used 2.9 vCPU-hours."]}}